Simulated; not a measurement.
{"formula": "CdP2", "space_group": "P4_32_12", "property": "the electronic permittivity and Born charges in a chosen functional, on the same structure", "method": {"name": "the electrons' response, starting from the crystal as relaxed in r²SCAN", "program": "our DFT code", "settings": {"functional": "pbesol"}, "run_in": "PBEsol", "as_run": ["Our DFT code calculated the response to a field by perturbation theory in PBEsol, on the structure from r²SCAN."], "by_quantity": ["birefringence: PBEsol, on the structure from r²SCAN, of the electrons alone, at long wavelengths; in size", "electronic permittivity: PBEsol, on the structure from r²SCAN", "refractive index: PBEsol, on the structure from r²SCAN, of the electrons alone, at long wavelengths"], "in_general": "Perturbation theory in the chosen functional, with no U, gives the electrons' response to a uniform field, with local fields and exchange and correlation. The structure and magnetic order stay the ground state's, so a difference between functionals is the electrons' alone. Against about 20 crystals' measurements, the mean permittivity in PBEsol was typically 10% high, in r²SCAN 4% high and in HSE06 2% off, more at narrow gaps. Our DFT code, or in a repeat VASP, gives the permittivity and the Born charges, and our own scripts impose the crystal's symmetry and the charges' sum rule, and take square roots for the indices."}, "notes": ["Our DFT code calculated the response to a field by perturbation theory in PBEsol, on the structure from r²SCAN."], "structure": {"cell": {"a": 5.318, "c": 19.835}, "sites": [["Cd", "8b", 0.1264, 0.3478, 0.2016], ["P", "8b", 0.0202, 0.0231, 0.6261], ["P", "8b", 0.1925, 0.7147, 0.4348]], "relaxed_in": "r²SCAN", "starting_structure": "a calculated one from the Materials Project"}, "values": {"electronic_permittivity_in_PBEsol": 10.25, "refractive_index_in_PBEsol": 3.201, "birefringence_in_PBEsol": 0.106}, "notes_on_the_results": {"notes": ["Electronic permittivity ε∞, with the ions held: 10.47 in the plane of a and b and 9.80 along c, with a mean of 10.25. Well below the gap and above the vibrations, the mean gives a refractive index of 3.201, and the birefringence is 0.106, with the lower index for a field along c.", "Born charges in e, as means over directions: Cd +1.78 (principal values +1.36, +1.79 and +2.19), P1 −0.98 (principal values −1.36, −1.27 and −0.29), P2 −0.81 (principal values −1.30, −1.09 and −0.02)."]}, "run_times": {"this_calculation": ["Our DFT code, PBEsol single point (24 atoms, 32 k-points): 11 s on 4 vCPUs (AMD EPYC).", "Our DFT code, PBEsol DFPT permittivity and Born charges with their ground state (24 atoms, 32 k-points, 576-point k-mesh for the field's response in a reduced basis): 1.8 min on 16 vCPUs (AMD EPYC).", "Together these used 30 vCPU-minutes."]}}